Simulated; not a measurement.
{"formula": "MnPt", "space_group": "P4/mmm", "property": "dilute substitutional solute", "of": {"solute": "Cu"}, "method": {"name": "r²SCAN supercell, relaxed in a fixed cell and corrected for its strain", "program": "dft", "known_error": "In pure non-magnetic metals, plain r²SCAN missed 22 measured heats of solution by 0.13 eV on average and up to 0.5, 32 changes of volume by 0.6 Å³ and up to 3.8, with transition metals' the worst, and 18 bindings with a vacancy by 0.07 eV and up to 0.2, and all three heats at saturation were 0.3 to 0.7 eV too high; no compound was checked; no magnet was checked in this functional."}, "notes": ["One atom of Cu took the place of one of Mn or Pt in an antiferromagnetic supercell of 48 atoms that repeats every 9.3 Å, and the atoms were relaxed in the fixed cell. Each of two unlike sites was calculated.", "No site between the atoms was calculated. Each relaxation kept its starting symmetry, so a lower form with less would have been missed. Zero-point motion and the entropy of vibrations are left out.", "The values leave out spin–orbit coupling.", "The remaining notes are on the crystal's structure and ground state.", "r²SCAN can give a metal moments that are too large, or that the real one lacks, and can choose the wrong order.", "r²SCAN's large moments on Mn made several metals' volumes over 5% too large in our tests."], "values": {"replaces": "Mn", "heat_of_solution_from_its_element_eV": -0.43, "chemical_potential_of_the_replaced_atom_for_that_heat_from_its_element_eV": -1.23, "heat_of_solution_at_saturation_eV": -0.27, "change_of_volume_Å3_per_solute_atom": -2.7, "solute_moment_μB": 0.1}, "structure": {"cell": {"a": 2.834, "c": 3.659}, "sites": [["Mn", "1a", 0, 0, 0], ["Pt", "1d", 0.5, 0.5, 0.5]], "relaxed_in": "r²SCAN", "starting_structure": "a measured one from the Crystallography Open Database"}, "ground_state": {"method": "r²SCAN", "program": "dft", "energy_above_hull_meV_per_atom": 0, "magnetic_order": "antiferromagnetic"}, "notes_on_the_results": {"notes": ["Its heat of solution on Mn is −0.43 eV, counted from fcc Cu (space group Fm-3m), so dissolving it gives off heat. That is for the growth of the host that favours the solute most, with a chemical potential, counted from the element at 0 K, of −1.23 eV for Mn, in equilibrium with solid Mn₃Pt₅ (structure by analogy). It would be 0.24 eV on Pt, in the growth that favours each. At saturation the heat on Mn is −0.27 eV, with chemical potentials, counted from the elements at 0 K, of −0.09 eV for Cu and −1.17 eV for Mn, in equilibrium with solid MnPt₂Cu from OQMD. With little or no cost even then, it may dissolve far beyond the dilute limit, or form a compound that isn't listed.", "Relaxing moves the nearest atoms: 8 Pt by under 0.01 Å on average; 4 Mn by 0.03 Å inwards on average. By the cell's stress and the host's bulk modulus, each atom of Cu would shrink the crystal by 2.7 Å³, or 18% of a mean atom's volume. The Cu has a moment of 0.13 μB. A real solute's may fluctuate or be screened, which this calculation can't show, and its size and heat depend on it."]}, "run_times": {"this_property": ["Choice of a supercell: 3 s on 16 vCPUs (Intel Xeon).", "r²SCAN single point, 3 runs (4 atoms, 2,592 k-points, spin-polarised): 36 to 39 s each on 4 vCPUs (AMD EPYC), summing to 1.9 min.", "r²SCAN single point, 6 runs (48 atoms, spin-polarised): from 46 s (3×3×3 k-mesh) to 5.5 min (216 k-points) on 16 vCPUs, summing to 17 min.", "r²SCAN relaxation in a fixed cell, 4 runs (48 atoms, 3×3×3 k-mesh, spin-polarised): from 58 s (3 steps) to 90 s (5 steps) on 16 vCPUs (AMD EPYC), summing to 4.8 min.", "Together these used 6.0 vCPU-hours.", "Its runs, timed or not, include those on the perfect crystal, but not any shared ones behind its elements' energies and its competing phases."]}}